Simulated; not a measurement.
{"formula": "Rb2TeI6", "space_group": "Fm-3m", "property": "the band gap in the modified Becke–Johnson potential, a semilocal stand-in for a hybrid", "method": {"name": "the mBJ potential, starting from the crystal as relaxed in r²SCAN+rVV10", "program": "VASP 6.6.1", "run_in": "mBJ", "in_general": "Tran and Blaha's potential (2009) is made for gaps. It is self-consistent on the ground state's structure and magnetic order, without spin–orbit coupling. In our tests against measured gaps, it erred by 0.2 eV without bias for 29 common s–p semiconductors, where r²SCAN was 0.55 too low. mBJ averaged 0.7 too low for wide-gap insulators, 0.4 for empty d shells and 1.3 for copper(I). Open d shells can be far off. VASP gives the potential and its levels, and our own scripts find the band edges.", "caveats": ["The authors of mBJ fitted its two parameters to the measured band gaps of 23 solids, and this crystal may have been among them."]}, "structure": {"cell": {"a": 11.579}, "sites": [["Rb", "8c", 0.25, 0.25, 0.25], ["Te", "4a", 0, 0, 0], ["I", "24e", 0.2535, 0, 0]], "relaxed_in": "r²SCAN+rVV10", "starting_structure": "a calculated one from the Materials Cloud three-dimensional crystals database, as copied in the data set Massive Atomic Diversity"}, "values": {"band_gap_in_mBJ_in_eV": 1.55, "excess_of_the_least_direct_gap_over_the_band_gap_in_mBJ_in_eV": 0.31}, "notes_on_the_results": {"notes": ["Band gap in mBJ, by VASP, on the structure that r²SCAN+rVV10 gave: 1.55 eV, indirect, from W to L. The least direct gap is 1.86 eV, at L.", "The potential's strength c, which follows from the cell's mean of |∇ρ|/ρ, is 1.27. Becke and Johnson's own potential has c = 1.", "Band gap in r²SCAN+rVV10 itself, by our DFT code in the ground state: 1.39 eV, indirect, from Γ to L."]}, "run_times": {"this_calculation": ["VASP, mBJ ground state and band-edge search (9 atoms, 3×3×3 k-mesh): 1.7 min on 16 vCPUs (AMD EPYC)."]}}